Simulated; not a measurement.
{"formula": "LaAu6Al4", "space_group": "P-6m2", "property": "Mössbauer parameters", "of": {"nucleus": "197Au"}, "method": {"name": "r²SCAN", "program": "dft", "known_error": "Those of linear gold(I) were 11 to 38% too small, and those of square-planar gold(III) up to 1.9 mm/s off, most of all where the measured one is near zero."}, "notes": ["Spin–orbit coupling is left out, which can move the gradients at and beside Au. In our tests it moved some heavy elements' by next to nothing, and Bi's in Bi₂Se₃ by over half.", "The line was fitted to shifts from −1.47 to +2.45 mm/s, so one outside that range may be further off."], "values": {"sites": {"Au1": {"isomer_shift_mm_per_s": null, "quadrupole_splitting_mm_per_s": -0.64, "Vzz_1e21_V_per_m2": -5.85, "asymmetry": 0.47, "Vzz_axis": "at right angles to c"}, "Au2": {"isomer_shift_mm_per_s": null, "quadrupole_splitting_mm_per_s": -1.63, "Vzz_1e21_V_per_m2": -15.3, "asymmetry": 0.04, "Vzz_axis": "at right angles to c"}}}, "structure": {"cell": {"a": 7.391, "c": 4.279}, "sites": [["La", "1a", 0, 0, 0], ["Au", "3j", 0.5339, 0.4661, 0], ["Au", "3k", 0.1966, 0.8034, 0.5], ["Al", "1c", "1/3", "2/3", 0], ["Al", "3k", 0.7978, 0.2022, 0.5]], "relaxed_in": "r²SCAN", "starting_structure": "a guess, made by putting other elements into another crystal's structure, and relaxing or resizing it with learned potentials"}, "ground_state": {"method": "r²SCAN", "program": "dft", "energy_above_hull_meV_per_atom": 11, "magnetic_order": "none"}, "notes_on_the_results": {"notes": ["The parameters are for atoms at rest. Velocities are for the γ ray of 77.3 keV. The splitting has the sign of eQVzz, for the ground level's tabulated quadrupole moment Q of +547 mb (Stone, IAEA, INDC(NDS)-0833, 2021). A site's number counts its element's sites in the structure's order.", "At Au1 the isomer shift comes out as +2.86 mm/s.", "At Au2 the isomer shift comes out as +3.53 mm/s.", "By Löwdin's projections in the DFT code, Au1's d orbitals hold 9.61 electrons, and dxy + dx²−y² − (dxz + dyz)/2 − dz² is −0.03, with z along the axis of Vzz; Au2's d orbitals hold 9.61 electrons, and dxy + dx²−y² − (dxz + dyz)/2 − dz² is +0.03, with z along the axis of Vzz. These counts move charge from anions to cations, so they compare only between sites with like neighbours, and to about 0.03 electron. A positive imbalance makes Vzz more positive, but uneven p orbitals, which aren't counted, often outweigh it.", "The isomer shift is against a source in Pt, from the density at the nucleus by a straight line that is fitted to the measured shifts of 12 sites. It misses those by nearly a fifth of their range, so the shift isn't given as a value."]}, "run_times": {"this_property": ["r²SCAN single point with electric field gradients (11 atoms, 1,215 k-points): 58 s on 4 vCPUs (Intel Xeon).", "r²SCAN single point with electric field gradients on a coarser k-mesh as a check (11 atoms, 588 k-points): 50 s on 4 vCPUs (Intel Xeon).", "r²SCAN single point (11 atoms, 588 k-points): 39 s on 4 vCPUs (AMD EPYC).", "Together these used 9.8 vCPU-minutes."]}}